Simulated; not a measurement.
{"formula": "Ge5Te4Se", "space_group": "I4/mmm", "property": "Seebeck coefficient against doping and temperature", "of": {"carriers": "electrons"}, "method": {"name": "Boltzmann equation at a constant relaxation time, on HSE06's bands with spin–orbit coupling, as our own script fitted them to its levels and r²SCAN's", "program": "The DFT code and BoltzTraP2 26.3.1", "known_error": "In our tests on five undoped semimetals at 300 K, it had the wrong sign in two, and missed the measured coefficients by 8 to 79 μV/K, while it gave another, Fe₂VAl, a false gap of about 1 eV. In later tests with the DFT code on ScAs and WSi₂, whose bands overlap by over 1 eV, it had the right signs, and missed their small coefficients by up to 7 μV/K. In our tests on 16 doped crystals with gaps under 1 eV in r²SCAN, it missed 66 measured coefficients by 20 μV/K in the median, and nine in ten by under 70. Our checks add no k-points between the lines that a note describes, so a value can occasionally be off by several times what they show, above all where many bands cross near an edge, as in a supercell."}, "notes": ["The undoped values hang on the gap, and the coefficient above all on the assumption that electrons and holes have the same relaxation time. At 300 K they hold only for a perfect crystal, since a real one's defects can outnumber so few carriers.", "Each mass is that of one parabolic band with as many electrons and the same conductivity or Seebeck coefficient. Those are of the electrons alone, and count the undoped crystal's own among them.", "The values without an axis are for grains of all orientations side by side.", "While one sign of carrier conducts, the coefficient depends on how the relaxation time changes with energy, and not on its length. The second set of values has scattering in proportion to the density of states, which in doped crystals missed measurements by more, nearly always falling short, and sometimes had the wrong sign.", "Doping only moves the Fermi level in the static crystal's bands, which is crude at 10²¹ per cm³. Phonon drag and polarons are left out, and whether the crystal can be so doped or so heated isn't calculated."], "caution": "Some of these results are doubtful; see the notes after them.", "values": {"net_doping_per_cm3": [1e+18, 1e+19, 1e+20, 1e+21], "seebeck_coefficient_microvolt_per_K": {"300 K": [-428, -253, -122, -56], "600 K": [88, -310, -222, -103], "900 K": [105, 4, -263, -144]}, "seebeck_coefficient_with_scattering_by_density_of_states_microvolt_per_K": {"300 K": [null, null, null, -28], "600 K": [null, null, null, -44], "900 K": [null, null, null, -62]}, "seebeck_coefficient_by_axis_microvolt_per_K": {"a": {"300 K": [-429, -259, -139, -59], "600 K": [145, -303, -241, -105], "900 K": [136, 38, -270, -146]}, "c": {"300 K": [null, null, -103, -48], "600 K": [-38, -319, -194, -97], "900 K": [26, -76, -251, -141]}}, "conductivity_over_relaxation_time_1e18_per_ohm_m_s": {"300 K": [null, 2.0, 14, 100], "600 K": [0.93, 1.6, 13, 100], "900 K": [4.9, 4.6, 12, 97]}, "conductivity_over_relaxation_time_by_axis_1e18_per_ohm_m_s": {"a": {"300 K": [0.17, 1.5, 12, 110], "600 K": [0.97, 1.4, 11, 100], "900 K": [5.3, 4.9, 11, 100]}, "c": {"300 K": [null, null, 20, 89], "600 K": [0.86, 1.9, 15, 91], "900 K": [4.1, 4.2, 13, 91]}}, "undoped_seebeck_coefficient_microvolt_per_K": {"300 K": null, "600 K": 173, "900 K": 116}, "undoped_seebeck_coefficient_with_scattering_by_density_of_states_microvolt_per_K": {"300 K": null, "600 K": null, "900 K": null}, "undoped_seebeck_coefficient_by_axis_microvolt_per_K": {"a": {"300 K": 358, "600 K": 219, "900 K": 145}, "c": {"300 K": null, "600 K": 57, "900 K": 38}}, "undoped_conductivity_over_relaxation_time_1e18_per_ohm_m_s": {"300 K": null, "600 K": 1.0, "900 K": 5.0}, "undoped_conductivity_over_relaxation_time_by_axis_1e18_per_ohm_m_s": {"a": {"300 K": 0.027, "600 K": 1.1, "900 K": 5.4}, "c": {"300 K": null, "600 K": 0.89, "900 K": 4.1}}, "undoped_carriers_of_each_sign_per_cm3": {"300 K": 2.6e+16, "600 K": 1.8e+18, "900 K": 1.3e+19}, "fermi_level_above_the_conduction_band_bottom_eV": {"300 K": [-0.05, 0.01, 0.1, 0.28], "600 K": [-0.15, -0.07, 0.06, 0.26], "900 K": [-0.17, -0.14, -0.01, 0.24]}, "conductivity_mass_in_electron_masses": {"300 K": [null, 0.14, 0.2, 0.28], "600 K": [0.2, 0.2, 0.23, 0.28], "900 K": [0.24, 0.24, 0.25, 0.29]}, "seebeck_mass_in_electron_masses": {"300 K": [null, null, 1.0, 1.9], "600 K": [1.1, 1.1, 1.3, 1.9], "900 K": [1.4, 1.4, 1.5, 1.9]}, "highest_power_factor_over_relaxation_time_1e10_W_per_m_K2_s": {"300 K": null, "600 K": 110, "900 K": 200}, "doping_at_that_power_factor_per_cm3": {"300 K": null, "600 K": 1e+21, "900 K": 1e+21}, "seebeck_coefficient_at_that_power_factor_microvolt_per_K": {"300 K": null, "600 K": -103, "900 K": -144}, "with_a_coefficient_of_at_least_100_microvolt_per_K": {"highest_power_factor_over_relaxation_time_1e10_W_per_m_K2_s": {"300 K": null}, "doping_at_that_power_factor_per_cm3": {"300 K": null}, "seebeck_coefficient_at_that_power_factor_microvolt_per_K": {"300 K": null}}, "gap_of_these_bands_eV": 0.25}, "structure": {"cell": {"a": 4.158, "c": 29.33}, "sites": [["Ge", "2a", 0, 0, 0], ["Ge", "4e", 0, 0, 0.2013], ["Ge", "4e", 0, 0, 0.4046], ["Te", "4e", 0, 0, 0.0994], ["Te", "4e", 0, 0, 0.3012], ["Se", "2b", 0, 0, 0.5]], "relaxed_in": "r²SCAN+rVV10", "starting_structure": "a calculated one from the Materials Project"}, "ground_state": {"method": "r²SCAN+rVV10", "program": "dft", "energy_above_hull_meV_per_atom": 70, "magnetic_order": "none"}, "notes_on_the_results": {"notes": ["The bands are r²SCAN's, corrected by a fit to HSE06's own levels at 48 k-points. Near the edges the fit misses a point that is left out of it by about 11 meV, on average.", "The bands have a gap of 0.25 eV, against a gap of 0.02 eV in r²SCAN with spin–orbit coupling.", "The sums count the calculated bands' states within 1.2 eV of the band edges, with BoltzTraP2's limit on the Fermi function's argument (fd._FD_XMAX) set to 60. For the second set, our script finds the mean squared velocity at each energy in bins of 0.005 meV, on up to eight randomly shifted k-meshes.", "BoltzTraP2 interpolated the bands from 815 k-points that symmetry leaves distinct, and misses further points near the edges by about 8 meV. The crystal's lattice planes lie up to 14.7 Å apart, so each k-point near a band edge was put on a line of 12 across the zone, at right angles to those planes. As a check, the sums were repeated with lines of half as many, and with a Fourier series that is smoother from one line to the next, and on a coarser mesh of the interpolated bands, each time with other random shifts. That changes the given tables of Seebeck coefficients and conductivities by 5% or less, with a coefficient's size taken as at least 86 μV/K and at most 500. Any that it changes by over 5%, or doesn't give, is null, as is an axis's coefficient wherever its conductivity is. So is any mass or power factor that rests on one, or itself changes by over 10%, or whose best doping isn't settled.", "The undoped crystal's own electrons and holes change the coefficient by 10 μV/K or more up to 10¹⁹ per cm³ at 600 K and up to 10²⁰ at 900 K, and the second set's often at heavier doping and lower temperature too. Those values, of which some even have their sign reversed, hang on the gap, and on giving electrons and holes the same relaxation time.", "The highest power factor is sought among the dopings of 10¹⁷ to 10²¹ per cm³ that give the coefficient the carriers' own sign, and leave the Fermi level within 0.5 eV of the gap. At 600 and 900 K it is still rising at one of those limits.", "The remaining notes are on the crystal's structure and ground state.", "In r²SCAN+rVV10, a gap as narrow as this crystal's is often half the real one, or less."]}, "run_times": {"this_property": ["r²SCAN single point, 2 runs (10 atoms): 9 s (243 k-points) and 10 s (49 k-points) on 4 vCPUs (AMD EPYC).", "r²SCAN single point with band energies, 4 runs (10 atoms, 128 k-points): from 8 s (bands at 8 k-points) to 30 s (bands at 40 k-points) on 4 vCPUs (AMD EPYC), summing to 64 s.", "r²SCAN+SOC single point with band energies, 14 runs (10 atoms, 81 k-points): from 13 s (bands at 6 k-points) to 57 s (bands at 87 k-points) on 16 vCPUs, summing to 7.2 min.", "Gaussian-process model of a hybrid's correction to the bands, 4 runs: 2 to 3 s each on 4 vCPUs (AMD EPYC), summing to 9 s.", "HSE06+SOC single point with band energies, 4 runs (10 atoms, 25 k-points, light settings): from 90 s (bands at 12 k-points) to 2.1 min (bands at 9 k-points) on 32 vCPUs, summing to 7.1 min.", "BoltzTraP2, band interpolation and Boltzmann transport, 4 runs (10 atoms, 15 bands): from 38 s to 66 s (both of those: 815 irreducible k-points) on 4 vCPUs (AMD EPYC), summing to 3.6 min.", "Together these used 6.1 vCPU-hours."]}}